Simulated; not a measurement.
{"formula": "Ba2EuNbO6", "space_group": "Fm-3m", "property": "relaxed structure and formation energy", "method": {"name": "r²SCAN", "program": "dft", "known_error": "On oxides and halides in our tests, it missed measured formation enthalpies by 0.07 eV per atom and volumes by 1% on average. Its competing phases and elements may have used any of our builds. Put on one zero, their energies agreed within 0.13 meV per atom in nine of ten, but about one magnetic run in fifty ended in another state."}, "notes": ["A learned potential took the relaxation's first steps, and DFT finished it. No distortion of lower symmetry was looked for, except any that an order of spins or orbitals brings, so the crystal may be unstable against one.", "The hull is built from a list of measured and predicted phases of these elements, in the same method. Most of those were relaxed by a learned potential and then loosely by DFT, which in a few left the potential's cell as it was.", "In our tests the cohesive energies of 22 transition metals missed by 0.4 eV per atom on average, and a compound carries its elements' errors in proportion.", "The formation energy is relative to bcc Ba, distorted bcc Eu (antiferromagnetic in r²SCAN), bcc Nb and O₂ molecules.", "A real form can lie above another if it is made at high pressure or temperature. DFT can also misrank two forms, as r²SCAN puts rutile above anatase, and hcp Co above bcc.", "r²SCAN puts Eu's filled 4f levels too high, which narrows the gap of a compound of divalent Eu or closes it, and its volume can be 5% too small. It also binds trivalent Eu too weakly, by about 0.6 eV for each Eu atom beyond its usual error, in our test against measurement.", "Beside the open 4f shell of trivalent Ce, Eu or Yb, the gap in r²SCAN usually opens at the 4f levels, and was 4 to 8 times too narrow in our tests on five oxides.", "r²SCAN can choose the wrong magnetic order, or give one to a crystal that really has none."], "caution": "Some of these results are doubtful; see the notes after them.", "structure": {"cell": {"a": 8.538}, "sites": [["Ba", "8c", 0.25, 0.25, 0.25], ["Eu", "4a", 0, 0, 0], ["Nb", "4b", 0.5, 0.5, 0.5], ["O", "24e", 0.2665, 0, 0]], "relaxed_in": "r²SCAN", "before_relaxation": {"source": "a calculated one from the Materials Project", "space_group": "Fm-3m", "cell": {"a": 8.637}, "sites": [["Ba", "8c", 0.25, 0.25, 0.25], ["Eu", "4a", 0, 0, 0], ["Nb", "4b", 0.5, 0.5, 0.5], ["O", "24e", 0.266, 0, 0]]}}, "values": {"formation_energy_eV_per_atom": -3.179, "energy_above_hull_meV_per_atom": 7, "cohesive_energy_eV_per_atom": 6.15, "band_gap_eV": 0.57, "gap_is_direct": false, "least_direct_gap_eV": 0.79, "density_g_per_cm3": 6.57, "volume_Å3_per_atom": 15.56, "magnetic_order": "ferromagnetic", "kind_of_order_is_decided_in_this_method": false, "net_moment_μB_per_formula_unit": 6.0, "dimensions_of_bonding": 3, "is_polar": false, "nearest_neighbours_Å": {"Nb–O": 1.99, "Eu–O": 2.28, "Ba–O": 3.02}, "neighbours": {"Ba": "12 O at 3.02 Å [BaO₁₂ cuboctahedron]", "Eu": "6 O at 2.28 Å [EuO₆ octahedron]", "Nb": "6 O at 1.99 Å [NbO₆ octahedron]", "O": "1 Nb at 1.99 Å, 1 Eu at 2.28 Å and 4 Ba at 3.02 Å"}, "shortest_distances_of_other_pairs_Å": {"Ba–Eu": 3.7, "Ba–Nb": 3.7}, "lowest_mixture_of_other_formulas": [{"formula": "Ba4Nb2O9", "space_group": "P6_3/m", "share_of_atoms": 0.75, "formation_energy_eV_per_atom": -3.145, "structure_is_from": "the Materials Project"}, {"formula": "Eu2O3", "space_group": "Ia-3", "share_of_atoms": 0.25, "formation_energy_eV_per_atom": -3.137}], "energy_above_that_mixture_meV_per_atom": -36}, "measured": ["Measured: density 6.75 g/cm³."], "notes_on_the_results": {"notes": ["Through its 12 O, Ba shares faces with 6 Ba, 4 Eu and 4 Nb, and corners with 12 Ba. Through its 6 O, Eu shares faces with 8 Ba, and corners with 6 Nb. Through its 6 O, Nb shares faces with 8 Ba, and corners with 6 Eu.", "The crystal lies 7 meV per atom above another structure of this formula, one from the Materials Project in space group I4/m. That structure has a formation energy of −3.186 eV per atom and 15.5 Å³ per atom, and is listed with 10 atoms in its primitive cell. On its own mesh of k-points, that structure's gap is 0.7 eV in r²SCAN (a full calculation may find another magnetic order, and a gap that differs by about 1 eV). The Materials Project or the COD lists a sample in that space group.", "The relaxed crystal is itself among the listed phases, one from the Materials Project, and the Materials Project or the COD lists a sample in its space group.", "Its Eu has a moment of about 6 μB, which marks it as trivalent, or nearly so. The real trivalent ion has no moment in its ground state, since its orbital moment, which is left out here, cancels its spin. r²SCAN also puts its one empty majority-spin 4f level at or just above the Fermi level, which closes any real gap or makes it far too narrow.", "The magnetic order is undecided, since the lowest states are too close to rank with confidence.", "The gap depends on the order: in r²SCAN and on the same k-points, another state, with opposed spins and no net moment, has a gap that is 0.06 eV wider.", "A distortion to a lower symmetry strains the crystal by up to 0.5% and shifts atoms by up to 0.01 Å, which is averaged out in the structure that is given.", "The band gap is indirect, from Γ to L. Both edges of the gap belong to the majority spin. The least direct gap within one spin lies at a point near k = (0.34, 0.06, 0.06). Here k is in the reciprocal axes of the conventional cell."]}, "run_times": {"relaxation_and_ground_state": ["The learned potential PET-OMat, first guess at the structure, which DFT may not use (10 atoms): 9 s on 4 vCPUs (AMD EPYC).", "r²SCAN single point, 8 runs (spin-polarised): from 11 s (10 atoms, 5×5×5 k-mesh, light settings) to 1.8 min (20 atoms, 108 k-points, light settings) on 4 vCPUs (AMD EPYC), summing to 3.8 min.", "r²SCAN single point (20 atoms, 108 k-points, spin-polarised, light settings): 17 s on 16 vCPUs (AMD EPYC).", "r²SCAN relaxation, 2 runs (spin-polarised): 29 s (10 atoms, 6×6×6 k-mesh, 5 steps) and 67 s (20 atoms, 64 k-points, 7 steps) on 16 vCPUs (AMD EPYC).", "r²SCAN single point, 5 runs (spin-polarised): from 10 s (10 atoms, 5×5×5 k-mesh, light settings) to 18 s (10 atoms, 6×6×6 k-mesh) on 4 vCPUs (AMD EPYC), summing to 66 s.", "r²SCAN single point, 4 runs (20 atoms, spin-polarised): from 10 s (64 k-points, light settings) to 16 s (108 k-points) on 16 vCPUs (AMD EPYC), summing to 50 s.", "r²SCAN relaxation (10 atoms, 5×5×5 k-mesh, spin-polarised, 7 steps): 14 s on 16 vCPUs (AMD EPYC).", "r²SCAN single point with band energies, 2 runs (10 atoms, 6×6×6 k-mesh, spin-polarised): 13 s (bands at 48 k-points) and 15 s (bands at 101 k-points) on 16 vCPUs (AMD EPYC).", "r²SCAN single point with band energies (10 atoms, 6×6×6 k-mesh, bands at 18 k-points, spin-polarised): 19 s on 4 vCPUs (AMD EPYC).", "Together these used 76 vCPU-minutes."]}}